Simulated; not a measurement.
{"formula": "Ag2MnTeO6", "space_group": "R3", "property": "surface energy and band edges", "of": {"face": "(0 0 0 1)", "terminations": ["Ag, with 3 O at 1.34 Å and Te at 2.37 Å beneath it as cut", "Ag, with 3 O at 1.34 Å and Mn at 2.37 Å beneath it as cut"]}, "method": {"name": "r²SCAN+U (U = 1.7 eV on Mn) on a slab, with HSE06 for the band edges that are marked so", "program": "dft", "known_error": "Magnets with a gap are untested, and on ten faces of other crystals ionisation energies were on average 0.8 eV too low in r²SCAN and 0.4 eV off in HSE06, and up to 1.7 and 1.1 too low. No slab in those tests had a U."}, "notes": ["The slab was started in the crystal's magnetic order, and no other was tried at the face.", "The moments are sizes, for each element's outermost atoms, however deep those lie. Each is within a sphere whose radius is about 0.4 of its atom's shortest bond, so a change in that bond at the face changes the value by that alone.", "The cut breaks 26.4 Ag–O (2.63 to 2.65 Å) bonds per nm², for the two new faces together.", "The slab's two sides differ, so its energy and stress are their means, and any pair of numbers is in the order of the terminations.", "With a U, the d or f electrons at a face may have several states, and no other was sought.", "The slab is bare and stoichiometric. A learned potential (PET-OMat) chose its cut and starting positions, from which r²SCAN+U relaxed it, with its middle held. A reconstruction may have been missed.", "The values leave out spin–orbit coupling.", "The remaining notes are on the crystal's structure and ground state.", "In our tests on oxides, the gap in r²SCAN with a U missed measured ones by 0.5 eV on average, and was about as often too wide as too narrow.", "r²SCAN+U can choose the wrong magnetic order, or give one to a crystal that really has none."], "values": {"mean_surface_energy_J_per_m2": 0.47, "ionisation_energy_eV": [5.24, 5.19], "electron_affinity_eV": [3.8, 3.75], "ionisation_energy_hse06_eV": [5.93, 5.92], "electron_affinity_hse06_eV": [3.45, 3.44], "mean_tensile_surface_stress_averaged_over_directions_N_per_m": -1.1, "outer_atoms_move_out_from_slab_middle_A": [{"Ag": -0.33}, {"Ag": -0.34}], "moment_within_spheres_of_topmost_atoms_μB": [{"Mn": 2.68}, {"Mn": 2.64}], "their_moment_within_spheres_in_the_crystal_μB": [{"Mn": 2.69}, {"Mn": 2.69}]}, "structure": {"cell": {"a": 5.124, "c": 16.826}, "sites": [["Ag", "3a", 0, 0, 0], ["Ag", "3a", 0, 0, 0.2869], ["Mn", "3a", 0, 0, 0.4794], ["Te", "3a", 0, 0, 0.8074], ["O", "9b", 0.008, 0.3844, 0.0794], ["O", "9b", 0.0498, 0.7148, 0.5409]], "relaxed_in": "r²SCAN+U (U = 1.7 eV on Mn)", "starting_structure": "a calculated one, made by putting other elements into a structure from the Materials Project or the Crystallography Open Database and relaxing it with the learned potential PET-OMat", "slab": {"atoms": 30, "thickness_A": 16.8, "surface_cell": {"a": 5.12, "b": 5.12, "gamma": 120.0}}}, "ground_state": {"method": "r²SCAN+U", "program": "dft", "energy_above_hull_meV_per_atom": 0, "magnetic_order": "ferromagnetic"}, "run_times": {"this_property": ["The learned potential PET-OMat, first guess at the structure, which DFT may not use (10 atoms): 10 s on 4 vCPUs (AMD EPYC).", "The learned potential PET-OMat, screening and relaxations of candidate slabs (at most 96 atoms, 13 faces): 4.4 min on 16 vCPUs (AMD EPYC).", "r²SCAN+U single point, 2 runs (30 atoms, 16 k-points, spin-polarised, cell with vacuum): 9 to 13 s each on 16 vCPUs (AMD EPYC).", "r²SCAN+U single point, 3 runs (spin-polarised): from 20 s (20 atoms, 9 k-points, cell with vacuum) to 29 s (10 atoms, 80 k-points) on 4 vCPUs (AMD EPYC), summing to 71 s.", "r²SCAN+U relaxation in a fixed cell, 2 runs (16 k-points, spin-polarised, cell with vacuum, 5 steps): 16 s (20 atoms) and 21 s (30 atoms) on 16 vCPUs (AMD EPYC).", "r²SCAN+U single point with band energies (30 atoms, 16 k-points, bands at 14 k-points, spin-polarised, cell with vacuum): 22 s on 16 vCPUs (AMD EPYC).", "r²SCAN+U single point with band energies (10 atoms, 4×4×4 k-mesh, bands at 1 k-point, spin-polarised): 16 s on 4 vCPUs (AMD EPYC).", "HSE06 single point with band energies (10 atoms, 4×4×4 k-mesh, bands at 3 k-points, spin-polarised): 89 s on 16 vCPUs (Intel Xeon).", "HSE06 single point (20 atoms, 9 k-points, spin-polarised, cell with vacuum): 55 s on 16 vCPUs (AMD EPYC).", "Together these used 2.3 vCPU-hours."]}}